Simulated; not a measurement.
{"property": "formation energy and charge levels of a defect in a 2D semiconductor or insulator", "host": "monolayer MoS₂ (2H) under 2% biaxial tension", "formula": "MoS2", "defect": "an adatom of Pd", "symbol": "Pd_ad", "series": ["Adatoms on monolayer MoS₂ under 2% biaxial tension, with what is put in changing", "Pd_ad in monolayer MoS₂, with the biaxial strain changing"], "method": "Plane-wave PAW DFT in our DFT code, on a free-standing monolayer that repeats only in its plane, with no symmetry and no vibrations. r²SCAN+rVV10 made 84 rough relaxations in a cell of 48 sites at one k-point, from different sites, remade bonds, random moves and net spins, and from the lowest neutral shapes among 120 relaxations in a learned potential. The search had no starts from the learned potential PET-MAD. In 3,051 other cases its starts gave a neutral form over 0.1 eV (4% of a typical gap) below the other first starts' in 1.0%, and such a form of another defect in 2.4%. That test covered only neutral states. r²SCAN+rVV10 relaxed the lowest few at each charge in the main cell of 108 sites at Γ, and HSE06, which has no dispersion here, relaxed the lowest few of those, and each charge's shape at the next. r²SCAN+rVV10 also tried HSE06's lowest. rev-vdW-DF2 relaxed only r²SCAN+rVV10's lowest, or failing that HSE06's. Each of these three functionals has its own lattice, which is strained and held. Forces were brought under 0.025 eV/Å. The charges from −2 to +2 were tried. The screened hybrid is a single point on HSE06's structure. It is r²SCAN with a share of exact exchange that follows the sheet's calculated screening, from 6% at short range to 100% at long range. Spin–orbit coupling is only in the values that name it, which are single points with any moment along the normal. Each listed charge's lowest state in the main cell was tested by our DFT code's search for lower electronic states. A charged cell is corrected to a lone defect by our own form of the dielectric-slab correction (after Komsa and others, Phys. Rev. X 4, 031044), with r²SCAN+rVV10's static polarisabilities and the far atoms' potentials.", "lab_check_and_known_error": "This kind missed its lab check for levels, sites and ionisation energies, and passed it for the type of doping. The levels were measured by tunnelling in Mo and W dichalcogenides on substrates, while these sheets are free, and are themselves uncertain by 0.1 to 0.35 eV. With spin–orbit shifts added, HSE06's one-electron levels missed 21 measured depths by 0.30 eV on average (14% of the gap, against a mark of 10%), mostly by being shallower, and ordered 87% of clearly different pairs rightly. Its charge transition levels missed 12 by 0.29 eV (15%), the screened hybrid's by 0.27 (14%), and both ordered only 55% rightly. HSE06 had the measured type of doping in 24 of 26 cases, and the site, shape or spin in 10 of 14, some of them measured on thicker crystals, and two hosts' ionisation energies missed by 3% on average. Before doubtful measurements were set aside those were 25 of 29, 10 of 15 and, for three hosts, 6%. No formation energy was checked against a measurement. In r²SCAN+rVV10, and mostly in Mo and W dichalcogenides, a cell about twice as large moved formation energies and levels by 0.02 eV on average (under 1% of the mean energy or gap), though a shallow carrier's can move by 0.2. In that functional VASP repeated 49 formation energies to 0.02 eV on average (0.7% of their mean size), and 99 levels to under 0.01 eV (0.3% of the gap). In 59 cases from across this kind, a search with three times the starts found an HSE06 state that was over 0.1 eV lower (4% of a typical gap) at 10 of 195 charges, by up to 0.85 eV, though at none in a Mo or W dichalcogenide.", "definitions": "A defect counts as named while its guests stay near their sites and no other atom leaves its own by most of a bond. Other defects of the same atoms, such as swaps, weren't searched in full. Charge transition levels are thermodynamic, between the lowest shapes and spins found at each charge, and include the weakly screened energy of charging a sheet in vacuum. Of the band gaps, only the screened hybrid's and G₀W₀'s have that energy too, so a level just beyond another method's edge (a negative depth) can be inside a free sheet's gap. The screened hybrid's depths can be a few tenths of an eV too large, as its gap is mostly wider than G₀W₀'s and lacks spin–orbit coupling. A substrate or a dielectric would narrow the gap, and make donors and acceptors shallower. A carrier spreads over the cell if its mean weight on the outer half of the atoms is over 60% of that on all. A charge that is only such a carrier isn't counted, and a method that doesn't hold a charge has no value for its levels. A defect that is positive at mid-gap acts as a donor, and one that is negative as an acceptor, while a neutral one may still be a deep trap. There two charges are given where a level lies within 0.1 eV, and a neutral defect's spread carrier counts as given up. The screening length is 2π times the in-plane polarisability. One-electron levels are Kohn–Sham eigenvalues above that method's valence band, aligned by the far atoms with no charge correction. They're among the ten bands on either side of the last filled one, less those that spread over the cell. Without spin or spin–orbit coupling each holds two electrons. HSE06's solid reservoirs have r²SCAN+rVV10's cells, which are scaled to its own minimum unless they hold layers, chains or molecules. In a limit that is rich in one of the host's elements, the monolayer sets the other's, and no further compound is considered. A method in which the monolayer is unstable against its elements has no such limits. Heights count from the bent sheet, and nearest atoms are in Å from the defect's middle, with z along the normal. Moments are Hirshfeld's. A small v is a vacancy.", "notes": ["HSE06 suits metals poorly, so its formation energies that rest on metallic Pd are less sure, though the levels don't rest on that. In HSE06, r²SCAN+rVV10 and rev-vdW-DF2 that metal has a cohesion of about 3.0, 4.4 and 4.0 eV an atom.", "In HSE06 the level to the charge +2 lies well inside the valence band, and isn't listed.", "At the charge -1, r²SCAN+rVV10 didn't hold a further electron at the defect.", "At the charge -2, r²SCAN+rVV10 didn't hold a further electron at the defect."], "host_values": {"lattice_constants_Å": {"HSE06": [3.213], "r²SCAN+rVV10": [3.236], "rev-vdW-DF2": [3.233]}, "bonds_in_HSE06_Å": {"Mo–S": [2.4]}, "band_gap_eV": {"HSE06": 1.75, "screened hybrid": 2.24, "r²SCAN+rVV10": 1.29, "rev-vdW-DF2": 1.31, "r²SCAN+rVV10 with spin–orbit coupling": 1.29}, "valence_band_from_the_vacuum_eV": {"HSE06": -6.28, "screened hybrid": -6.51, "r²SCAN+rVV10": -6.02, "rev-vdW-DF2": -6.06, "r²SCAN+rVV10 with spin–orbit coupling": -6.01}, "static_screening_length_in_r²SCAN+rVV10_Å": 43.9, "formation_energy_eV_per_formula_unit": {"HSE06": -2.88, "r²SCAN+rVV10": -2.74, "rev-vdW-DF2": -2.64}}, "formation_energy_when_neutral_eV": {"from fcc Pd": {"HSE06": 1.21, "r²SCAN+rVV10": 1.65, "rev-vdW-DF2": 1.56}}, "energy_released_as_the_free_neutral_atom_joins_the_sheet_eV": {"HSE06": 1.74, "r²SCAN+rVV10": 2.77, "rev-vdW-DF2": 2.46}, "charge_with_the_Fermi_level_at_mid_gap": {"HSE06": "0", "screened hybrid": "0", "r²SCAN+rVV10": "0", "rev-vdW-DF2": "0"}, "charges_stable_within_the_gap": {"HSE06": [0], "screened hybrid": [1, 0]}, "charge_transition_levels": [{"transition": "(+1/0)", "from_the_vacuum_eV": {"HSE06": -6.35, "screened hybrid": -6.35, "r²SCAN+rVV10": -6.25, "rev-vdW-DF2": -6.31, "r²SCAN+rVV10 with spin–orbit coupling": -6.24}, "above_the_valence_band_eV": {"HSE06": -0.07, "screened hybrid": 0.16, "r²SCAN+rVV10": -0.23, "rev-vdW-DF2": -0.25, "r²SCAN+rVV10 with spin–orbit coupling": -0.23}, "below_the_conduction_band_eV": {"HSE06": 1.82, "screened hybrid": 2.08, "r²SCAN+rVV10": 1.52, "rev-vdW-DF2": 1.56, "r²SCAN+rVV10 with spin–orbit coupling": 1.52}}], "agreement_of_the_methods": "HSE06, r²SCAN+rVV10 and rev-vdW-DF2 agree on the sign of the formation energy from the elements, and span 0.44 eV, or 27% of the largest. HSE06, screened hybrid, r²SCAN+rVV10 and rev-vdW-DF2 agree on its charge at mid-gap. From the vacuum, the 4 functionals' (+1/0) levels span 0.10 eV, or 6% of HSE06's gap.", "states": [{"charge": 1, "method": "HSE06", "net_spin_μB": 1, "structure": "One Pd lies 1.33 Å beyond the sheet's outer plane of atoms, in line with a site of Mo along the normal, with 3 S at 2.37 Å and 1 Mo at 2.78 Å.", "largest_moments_μB": ["Pd 0.32", "Mo 0.08", "Mo 0.06", "Mo 0.06", "Mo 0.06", "Mo 0.06", "Mo 0.06"], "Bader_charges_e": ["Pd +0.27"], "one_electron_levels_in_the_gap_eV": {"HSE06": ["0.47: down, empty, 41% on Mo, 33% on S, 26% on Pd"], "r²SCAN+rVV10 with spin–orbit coupling": ["0.11: empty"]}, "charge_correction_eV": 0.81, "nearest_atoms": ["Pd 0.00 0.00 2.91", "S 0.00 1.96 1.58", "S 1.70 -0.99 1.58", "S -1.71 -0.99 1.59", "Mo 0.00 0.00 0.13"]}, {"charge": 0, "method": "HSE06", "net_spin_μB": 0, "structure": "One Pd lies 1.31 Å beyond the sheet's outer plane of atoms, in line with a site of Mo along the normal, with 3 S at 2.34 Å and 1 Mo at 2.78 Å.", "Bader_charges_e": ["Pd +0.15"], "one_electron_levels_in_the_gap_eV": {"HSE06": ["0.13: filled, 50% on Mo, 35% on S, 15% on Pd"], "r²SCAN+rVV10 with spin–orbit coupling": ["0.11 (×2): filled"]}, "nearest_atoms": ["Pd 0.00 0.00 2.89", "S 0.00 1.96 1.61", "S 1.70 -0.98 1.61", "S -1.70 -0.99 1.61", "Mo 0.00 0.00 0.11"]}], "lowest_neutral_shapes_of_the_search": [{"method": "r²SCAN+rVV10, roughly, in the small cell", "above_the_lowest_eV": 0.0, "net_spin_μB": 0, "structure": "One Pd lies 1.27 Å beyond the sheet's outer plane of atoms, in line with a site of Mo along the normal, with 3 S at 2.32 Å and 1 Mo at 2.76 Å."}, {"method": "r²SCAN+rVV10, roughly, in the small cell", "above_the_lowest_eV": 0.4, "net_spin_μB": 0, "structure": "One Pd lies 1.37 Å beyond the sheet's outer plane of atoms, in a hollow, with 3 S at 2.35 Å and 3 Mo at 3.44 Å."}, {"method": "r²SCAN+rVV10, roughly, in the small cell", "above_the_lowest_eV": 0.74, "net_spin_μB": 0, "structure": "One Pd lies 2.13 Å beyond the sheet's outer plane of atoms, in line with a site of S along the normal, with 1 S at 2.13 Å."}], "run_times": ["r²SCAN+rVV10 single point in our DFT code (48 atoms): 21 s on 4 vCPUs (Intel Xeon).", "r²SCAN+rVV10 rough relaxations of the search, up to eight in turn, in our DFT code, 16 runs (49 atoms): 104 to 2,811 s each on 4 vCPUs (AMD EPYC 9755).", "relaxations with a learned potential, and not DFT (49 atoms): 5 s on one shared H100.", "r²SCAN+rVV10 single point in our DFT code, 4 runs (108 to 109 atoms): 36 to 196 s each on 16 vCPUs (AMD EPYC 9755, Intel Xeon, Intel Xeon 6975P-C).", "r²SCAN+rVV10 relaxation in our DFT code, 8 runs (109 atoms): 79 to 308 s each on 16 vCPUs (AMD EPYC 9755, Intel Xeon 6975P-C).", "HSE06 single point in our DFT code (108 atoms): 9 s on one H200.", "HSE06 relaxation in our DFT code, 3 runs (109 atoms): 11 to 20 s each on one H100.", "HSE06 search for a lower electronic state in our DFT code, 3 runs (109 atoms): 37 to 63 s each on one H100.", "screened hybrid single point in our DFT code (108 atoms): 485 s on 16 vCPUs (AMD EPYC).", "screened hybrid single point with a search for a lower electronic state in our DFT code, 3 runs (109 atoms): 34 to 70 s each on one H100.", "rev-vdW-DF2 single point in our DFT code (108 atoms): 69 s on 16 vCPUs (Intel Xeon).", "rev-vdW-DF2 relaxation with a search for a lower electronic state in our DFT code, 3 runs (109 atoms): 94 to 183 s each on 16 vCPUs (AMD EPYC 9755, Intel Xeon 6975P-C).", "r²SCAN+rVV10 search for a lower electronic state in our DFT code, 2 runs (109 atoms): 328 to 523 s each on 16 vCPUs (AMD EPYC 9755).", "r²SCAN+rVV10 spin–orbit single point in our DFT code (108 atoms): 188 s on 32 vCPUs (Intel Xeon).", "r²SCAN+rVV10 spin–orbit single point with a search for a lower electronic state in our DFT code, 2 runs (109 atoms): 16 to 30 s each on one H100."]}